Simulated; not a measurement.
{"formula": "Ba2La3NpN6", "space_group": "C2/m", "property": "Mössbauer parameters", "of": {"nucleus": "237Np"}, "method": {"name": "r²SCAN", "program": "dft", "known_error": "In our tests its isomer shifts missed 6 measured ones by 6 mm/s on average, of a range of 92."}, "notes": ["The parameters are for atoms at rest. They are calculated with harder PAW data than usual. Velocities are for the γ ray of 59.54 keV. The coupling is eQVzz, for the ground level's tabulated quadrupole moment Q of +3886 mb (Stone, IAEA, INDC(NDS)-0833, 2021).", "The isomer shift is against NpAl₂, from the density at the nucleus by a straight line that is fitted to the measured shifts of 6 sites. So few sites, of which only one is in a metal, make the known error itself unsure. The one of Np(VI) was missed by 16 mm/s when it was left out of the fit. We haven't compared this nucleus's calculated couplings with measured ones.", "Spin–orbit coupling is left out, which can move the gradients at and beside Np. In our tests it moved some heavy elements' by next to nothing, and Bi's in Bi₂Se₃ by over half.", "The gradients are those of the magnetic state, whose order, uneven filling of the orbitals or slight distortion can give a site a gradient or an asymmetry that the structure's symmetry forbids.", "The remaining notes are on the crystal's structure and ground state.", "A partly filled 5f shell has several states in r²SCAN, and a calculation can end in one that is up to 0.1 eV per atom above the lowest, with another gap and another ranking of the magnetic orders. In our tests, r²SCAN's volumes for metals with moments on uranium, plutonium or americium ran from 6% too small to 15% too large.", "The ground state's moments on neptunium are the spins alone, without the orbital moments that spin–orbit coupling brings. The real moments on neptunium, and their order, may be quite different, and in many such metals they vanish.", "r²SCAN can give a metal moments that are too large, or that the real one lacks, and can choose the wrong order."], "caution": "The crystal's structure or ground state is in some doubt; see the notes after the results.", "values": {"sites": {"Np": {"isomer_shift_mm_per_s": -40, "quadrupole_coupling_mm_per_s": null}}}, "structure": {"cell": {"a": 6.528, "b": 11.711, "c": 6.365, "beta": 110.03}, "sites": [["Ba", "4g", 0, 0.1697, 0], ["La", "2c", 0, 0, 0.5], ["La", "4h", 0, 0.3503, 0.5], ["Np", "2b", 0, 0.5, 0], ["N", "4i", 0.2969, 0, 0.2679], ["N", "8j", 0.2036, 0.3753, 0.2248]], "relaxed_in": "r²SCAN", "starting_structure": "a calculated one from the Alexandria database"}, "ground_state": {"method": "r²SCAN", "program": "dft", "energy_above_hull_meV_per_atom": 59, "magnetic_order": "ferromagnetic", "kind_of_order_is_decided_in_this_method": false}, "notes_on_the_results": {"notes": ["At Np the calculation gives a quadrupole coupling eQVzz of ±51.82 mm/s, from Vzz = ±26.5 and η = 0.99, with Vzz in 10²¹ V/m².", "No quadrupole coupling is given as a value, since the f shell may be partly filled, and this calculation can't be relied on for which of its orbitals are filled.", "No hyperfine field is given, since at Np it usually comes mostly from the 5f electrons' orbital moment, which needs spin–orbit coupling.", "The remaining notes are on the crystal's structure and ground state.", "The magnetic order is undecided, since the lowest states are too close to rank with confidence.", "The ground state's Fermi level lies about 0.5 eV above a gap of about 0.7 eV, with 1 electron between them for every 12 atoms. DFT can miss strong correlation in the 5f bands of neptunium, so the real states at the Fermi level may be quite different."]}, "run_times": {"this_property": ["r²SCAN single point with electric field gradients, 2 runs (12 atoms, spin-polarised, 800 eV cutoff): 7.6 min (840 k-points) and 7.8 min (432 k-points) on 16 vCPUs (Intel Xeon)."]}}